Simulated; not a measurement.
{"formula": "Li6GeO4Br2", "space_group": "F-43m", "property": "relaxed structure and formation energy", "method": {"name": "r²SCAN", "program": "dft", "known_error": "On oxides and halides in our tests, it missed measured formation enthalpies by 0.07 eV per atom and volumes by 1% on average. Its competing phases and elements may have used any of our builds. Put on one zero, their energies agreed within 0.13 meV per atom in nine of ten, but about one magnetic run in fifty ended in another state."}, "notes": ["A learned potential took the relaxation's first steps, and DFT finished it. No distortion of lower symmetry was looked for, except any that an order of spins or orbitals brings, so the crystal may be unstable against one.", "The hull is built from a list of measured and predicted phases of these elements, in the same method. Most of those were relaxed by a learned potential and then loosely by DFT, which in a few left the potential's cell as it was.", "A label such as Br1 counts that element's sites, in the structure's order.", "Our list of phases has no other structure of this formula, so none was compared.", "The gap in r²SCAN is typically 20 to 30% too narrow, by our tests."], "structure": {"cell": {"a": 8.909}, "sites": [["Li", "24f", 0.2766, 0, 0], ["Ge", "4c", 0.25, 0.25, 0.25], ["O", "16e", 0.3649, 0.3649, 0.3649], ["Br", "4a", 0, 0, 0], ["Br", "4d", 0.75, 0.75, 0.75]], "relaxed_in": "r²SCAN", "before_relaxation": {"source": "a calculated one, made by putting other elements into a structure from the Materials Project or the Crystallography Open Database and relaxing it with the learned potential PET-OMat", "space_group": "F-43m", "cell": {"a": 8.995}, "sites": [["Li", "24f", 0.2764, 0, 0], ["Ge", "4c", 0.25, 0.25, 0.25], ["O", "16e", 0.3653, 0.3653, 0.3653], ["Br", "4a", 0, 0, 0], ["Br", "4d", 0.75, 0.75, 0.75]]}}, "values": {"formation_energy_eV_per_atom": -1.997, "energy_above_hull_meV_per_atom": 26, "cohesive_energy_eV_per_atom": 4.1, "band_gap_eV": 4.99, "gap_is_direct": true, "least_direct_gap_eV": 4.99, "density_g_per_cm3": 3.18, "volume_Å3_per_atom": 13.6, "magnetic_order": "none", "dimensions_of_bonding": 3, "is_polar": false, "nearest_neighbours_Å": {"Ge–O": 1.77, "Li–O": 1.87, "Li–Br": 2.46}, "neighbours": {"Li": "2 O at 1.87 Å (130° apart), 3 Br (1 at 2.46 and 2 at 3.16 Å), 4 Li at 2.81 Å and 2 Ge at 3.16 Å [distorted LiO₂Br₃ trigonal bipyramid]", "Ge": "4 O at 1.77 Å [GeO₄ tetrahedron]", "O": "1 Ge at 1.77 Å and 3 Li at 1.87 Å", "Br1": "6 Li at 2.46 Å", "Br2": "12 Li at 3.16 Å"}, "lowest_mixture_of_other_formulas": [{"formula": "Li4GeO4", "space_group": "Cmcm", "share_of_atoms": 0.692, "formation_energy_eV_per_atom": -2.148, "structure_is_from": "the Materials Project"}, {"formula": "LiBr", "space_group": "P6_3mc", "share_of_atoms": 0.308, "formation_energy_eV_per_atom": -1.743, "structure_is_from": "the Materials Project"}], "energy_above_that_mixture_meV_per_atom": 26}, "notes_on_the_results": {"notes": ["Through its 2 O and 3 Br, Li shares edges with 8 Li, and corners with 15 Li (Li–Br–Li 90 to 180°) and 2 Ge. Through its 4 O, Ge shares corners with 12 Li.", "The formation energy is relative to bcc Li, diamond Ge, O₂ molecules and solid Br₂.", "The LiBr in the mixture lies 7 meV per atom below its usual form, which is in space group Fm-3m (COD 9008664).", "No moments survive from a start with parallel spins.", "The band gap is direct, at Γ."]}, "run_times": {"relaxation_and_ground_state": ["The learned potential PET-MAD, first guess at the structure, which DFT may not use (13 atoms): 14 s on 4 vCPUs (Intel Xeon).", "r²SCAN single point (13 atoms, 4×4×4 k-mesh, spin-polarised): 8 s on 4 vCPUs (Intel Xeon).", "r²SCAN relaxation, 2 runs (13 atoms): 9 s (4×4×4 k-mesh, 6 steps) and 12 s (6×6×6 k-mesh, 2 steps) on 4 vCPUs (Intel Xeon).", "r²SCAN single point with band energies, 2 runs (13 atoms, 4×4×4 k-mesh): 5 s (bands at 9 k-points) and 8 s (bands at 32 k-points) on 4 vCPUs (Intel Xeon).", "Together these used 3.7 vCPU-minutes."]}}